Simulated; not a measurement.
{"material": "amorphous InYO₃ on GaN", "family": "amorphous insulators on GaN and silicon carbide", "design": {"channel": "GaN", "host": "Y", "guest": "In", "share": 0.5, "nitrogen": 0}, "what": "band alignment of amorphous InYO₃ on GaN(0001)", "method": "The line-up is the mean of 10 stacks in r²SCAN, and the insulator's edges are the median of 6 vibrating cells in dielectric-dependent PBE0. All were quenched with the learned potential PET-MAD. The channel's edges are HSE06's, with spin–orbit coupling. The code is our DFT code, but for the channel's lattice and spin–orbit shift and the permittivity, which are VASP's. The interfaces are abrupt, with no interlayer. A stack has a gap if r²SCAN gives it over 0.3 eV at its one k-point. The others are averaged in, and the barriers are unsound if they are the majority. The optical permittivity is from r²SCAN in VASP.", "check_against_measurements": {"summary": "Barriers for holes were compared with 18 photoemission values from three groups, mostly of simple oxides on GaN. A change of insulator within one group's values was 0.63 eV off, against 1.03 eV for predicting no change, but among the metal oxides alone it was hardly better than predicting no change. Barriers for electrons failed the same check (1.6 eV off, no better than no change), and oxynitrides, the interface's own dipole and the other properties are unchecked.", "properties": {"barrier for holes": {"bar": "missed, with an error in a change of 0.63 eV, where 0.5 was allowed and predicting no change gives 1.03", "least_change_taken_as_resolved": "0.65 eV"}}, "failed": {"barrier for electrons": "an error in a change of 1.63 eV, against a bar of 0.50 and 1.60 for predicting no change"}}, "known_limit": "Against 12 measured cases on GaN and SiC, ten of this method's conduction edges were within about 0.8 eV, as often high as low. MgO's was about 3 eV too low, and that of an oxide of Al and Ti 1.5 eV too high. So a change in the barrier for electrons between insulators was no better than predicting none.", "caveats": ["By our own rule, a cell is partly crystallised if its cations' strongest Bragg peak is over half a perfect crystal's. Glassy ones have 0.15 to 0.4 of it, and some lie between.", "The hybrid's gaps of these glasses can miss those of real films by about 2 eV either way. Silica's is 9.9 eV against a measured 8.9 (Afanas'ev and Stesmans, 2000), and MgO's barriers on GaN are 2.3 eV for holes and 0.1 for electrons, against a measured 1.2 and 2.8 (Supardan and colleagues, 2019)."], "percent_of_stacks_with_a_gap": 100.0, "channel_gap_ev": 3.154, "values": {"electron_barrier_ev": -0.665, "hole_barrier_ev": 1.525, "insulator_gap_ev": 4.014, "density_g_cm3": 5.754, "optical_permittivity": 3.985}, "standard_errors_of_sampling": {"electron_barrier_ev": 0.064, "hole_barrier_ev": 0.06, "insulator_gap_ev": 0.054, "density_g_cm3": 0.043, "optical_permittivity": 0.027}, "partly_crystallised_but_counted_with_the_rest": {"stacks": "0 of 10", "cells_of_the_glass": "3 of 6"}, "definitions": "The barrier for holes is the channel's valence edge less the insulator's, and that for electrons is the insulator's conduction edge less the channel's. By our own rule, the glass's valence edge passes over one filled level for every 20 anions, which in oxides usually puts it 0.2 to 0.7 eV under the highest, and with nitrogen can put it further. Its conduction edge passes over up to as many empty levels that are spread over fewer than ten atoms.", "run_times": ["r²SCAN and HSE06 on the channel's crystal in our DFT code (4 atoms): 11 s on 16 vCPUs (Intel Xeon).", "melt, quench and vibrations of the glass with PET-MAD, 6 runs (105 atoms): 1,667 to 2,089 s each on 4 vCPUs (AMD EPYC).", "r²SCAN relaxation of the glass in our DFT code, 6 runs (105 atoms): 110 to 444 s each on 16 vCPUs (AMD EPYC, Intel Xeon).", "levels of the glass in our DFT code, once with HSE06 and twice with dielectric-dependent PBE0, 6 runs (105 atoms): 221 to 501 s each on 16 vCPUs (AMD EPYC, Intel Xeon).", "melt and quench of the insulator on the channel with PET-MAD, 10 runs (287 atoms): 706 to 2,665 s each on 16 vCPUs (AMD EPYC, Intel Xeon).", "r²SCAN relaxation of the stack in our DFT code, 10 runs (377 atoms): 378 to 695 s each on 16 vCPUs (AMD EPYC)."]}